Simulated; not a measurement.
{"step": "Si2H6* → SiH3SiH2* + H*", "covered_by": "Cl*, 4 in the cell, or 4.0 a nm²", "face": "Rh(111)", "about": "Part of a network of reactions for the thermal atomic layer deposition of Rh on itself. The slab was cut from the crystal at rev-vdW-DF2's lattice (a = 3.811 Å), and is 6.6 Å thick, with its lowest 50% of atoms held. In rev-vdW-DF2's tests of this slab with Cl, CO and an adatom, a finer k-mesh than the energies' moved an energy of adsorption by up to 0.01 eV (0.6%), a wider cell (where the site was the same) by 0.04 eV (2.1%), and more held layers by 0.06 eV (3.0%), where the percentages are of those energies' mean size. The clean slab has no moment in rev-vdW-DF2, but r²SCAN+rVV10 has a magnetic state that is 3 meV an atom lower, which isn't used.", "method": "Plane-wave PAW DFT in our DFT code. rev-vdW-DF2 made the structures and vibrations, from starts that learned potentials proposed, and r²SCAN+rVV10, optB88-vdW and RPBE are single points on those structures. optB88-vdW is close kin to rev-vdW-DF2, so their agreement shows little. RPBE has no dispersion, so it binds large fragments too weakly, to the slab and to each other. A star marks what is adsorbed. Energies are electronic, with no zero-point energy unless they say so. PET-MAD ran with D3 dispersion. The slab is Rh64, with its lowest 32 atoms held, in a cell of 1.01 nm² by 25 Å, with a dipole correction. Its k-mesh is 2×2 shifted for structures and 3×3 shifted for energies, which are extrapolated from a Gaussian smearing of 0.2 eV. Each energy had a search for lower electronic states. rev-vdW-DF2's also tested for a magnet, and the other methods have spin only where it found one. In a bond or a structure the slab's atoms are marked (s) and the layer's (l), and z is from the slab's highest atom under the layer alone. Atoms count as bonded within 1.22 times the sum of their covalent radii plus 0.1 Å, and hollows of different stacking aren't told apart. Wavenumbers are with the slab held still, so by the reduced mass the stretch of a bond to one of its atoms is too low, by up to about half where that atom is much the lighter. The layer is held still too, so the stretch of a heavy atom's bond to one of its light atoms can be several times too low. The layer's copies are spectators, and whatever the equation names is added to them. Every structure has that same count, which stay whole on the slab but are arranged anew, and its energy is taken against the layer alone, as its own search arranged it, which needn't be the lowest way. What is added can squeeze the spectators into the rest of a small cell, which can cost more than on a wide face at this coverage. Only a metal atom that is added, bare or in a complex, may bond to spectators, and not if one of its ligands is their like. Any other bond to one counts as another species, and so as another step. Whether such a layer would form, or last at a process's temperature, isn't tested here. Each reactant and product is at its lowest found, in a cell of its own with the whole layer. But Si2H6* was sought by landing the free molecule, so a lower form may lie behind a barrier. A path may pass through such a form, and the values still count from the given one.", "the_layer_alone_in_rev-vdW-DF2": {"copies_by_their_bonds": {"Cl to 3 Rh": 4}}, "search": "The learned potential PET-MAD began 18 scans and 40 guesses with the bonds half made, tried tops in 48 further arrangements of the spectators, and refined the lowest. DFT tried 2 of its lowest paths, and a lower one may exist. Moves between sites, of the spectators too, are taken to be faster than the step.", "known_errors": ["Against 15 barriers of small molecules on Ru, Rh, Ir and NiAl, derived from measurements (three are those of functionals that match molecular beams, one of them RPBE), the mean absolute error was 0.41 eV (46% of the mean size) in rev-vdW-DF2, 0.50 (55%) in r²SCAN+rVV10, 0.35 (39%) in optB88-vdW and 0.16 (18%) in RPBE. On average rev-vdW-DF2 put the 7 from the gas 0.56 eV (77%) too low, the 5 splittings on the surface 0.29 eV (31%) too low and the 3 recombinations 0.28 eV (22%) too high. In rev-vdW-DF2, 29 differences between them of over 0.2 eV (0.87 on average) were 58% off, and 86% had the right sign. So rev-vdW-DF2 missed our pass mark (0.2 eV and 25%, with differences under 50% off and 85% right in sign). RPBE met it. Trends between faces are barely tested. No measured case had a halogen, a precursor or a large ligand, or was on Mo or a silicide.", "That check is of clean faces. Among spectators only two values were checked, water's binding among O on Ru and CO's barrier to burning among O on Rh (with 0.44 of a layer, against the measured 0.5), and the mean absolute error was 0.18 eV (20% of the mean size) in rev-vdW-DF2, 0.33 (37%) in r²SCAN+rVV10, 0.18 (21%) in optB88-vdW and 0.27 (30%) in RPBE. These are too few for a pass.", "A lower arrangement may exist. A fragment that is no step's reactant has seldom had such a start.", "Of 161 random states and tops on covered faces, a search twice as long from another seed found one lower by over 0.1 eV for 29 (18%), by 1.12 eV at most, and only a higher one for 25. It found one for 1 of the 2 that had none.", "In 14 random cases with no spin in the narrower cells, VASP's r²SCAN+rVV10 gave the saddles' heights over their two ends within 0.008 eV of this program's on average (1.0% of their mean size), and 0.04 eV at worst."], "outcome": "The top is a saddle that was converged on DFT's forces, with a negative curvature along its mode. DFT relaxations from its two sides gave the structures before and after it. Those could stop at 0.05 eV/Å, so either may be a shelf and no true minimum. The saddle's mode hardly changes the reacting Si–H distance, so it's mainly another motion, such as a turn, a slide or an approach to the slab.", "top_above_the_reactants_eV": {"covered": {"rev-vdW-DF2": 0.01, "r²SCAN+rVV10": -0.02, "optB88-vdW": 0.03, "RPBE": 0.09, "range": "0.11 eV, of values near zero (0.05 eV without RPBE)"}}, "top_above_the_free_molecule_eV": {"covered": {"rev-vdW-DF2": -0.64, "r²SCAN+rVV10": -0.82, "optB88-vdW": -0.71, "RPBE": 0.36, "range": "1.18 eV, 187% of their mean size (0.18 eV without RPBE)", "signs": "differ, but only by RPBE's"}}, "top_above_the_products_eV": {"covered": {"rev-vdW-DF2": 3.23, "r²SCAN+rVV10": 3.75, "optB88-vdW": 2.77, "RPBE": 2.67, "range": "1.08 eV, 35% of their mean size (0.98 eV without RPBE)"}}, "reaction_energy_eV": {"covered": {"rev-vdW-DF2": -3.22, "r²SCAN+rVV10": -3.77, "optB88-vdW": -2.75, "RPBE": -2.58, "range": "1.19 eV, 39% of their mean size (1.02 eV without RPBE)", "signs": "agree"}}, "rates": {"about": "By transition-state theory, at kT/h over the highest in free energy of the top and the two sides, with no tunnelling, diffusion or count of equivalent paths. Where two fragments meet, a constant is per site, and is to be multiplied by both coverages. The adsorbate's atoms vibrate harmonically on a rigid slab, with imaginary modes and those under 50 cm⁻¹ raised to that, which understates the entropy of what is loosely bound. They leave out the layer's own vibrations and the entropy of its arrangements.", "°C": [200, 300, 400], "forward": {"rev-vdW-DF2_zero_point_change_to_the_top_eV": 0.02, "rev-vdW-DF2_prefactor_over_the_top_at_300_°C_per_s": "4.6e+11", "log10_rate_constant_per_s": {"rev-vdW-DF2": [11.4, 11.5, 11.5], "r²SCAN+rVV10": [11.7, 11.7, 11.7], "optB88-vdW": [11.2, 11.3, 11.3], "RPBE": [10.5, 10.7, 10.8], "range": [1.2, 1.0, 0.9], "range_without_RPBE": [0.5, 0.4, 0.4]}}, "backward": {"rev-vdW-DF2_zero_point_change_to_the_top_eV": 0.09, "rev-vdW-DF2_prefactor_over_the_top_at_300_°C_per_s": "2.1e+14", "log10_rate_constant_per_s": {"rev-vdW-DF2": [-21.1, -14.9, -10.5], "r²SCAN+rVV10": [-26.7, -19.5, -14.4], "optB88-vdW": [-16.3, -10.9, -7.1], "RPBE": [-15.1, -9.9, -6.3], "range": [11.6, 9.6, 8.1], "range_without_RPBE": [10.4, 8.6, 7.3]}}, "from_the_gas": {"about": "Of an ideal gas that is trapped at every collision, and then either leaves or takes this step, on 15 sites a nm². It assumes a free way to where the path begins, which may be a ready hole in the layer, so the real chance may be orders of magnitude lower.", "collisions_per_site_and_s_at_10_Pa": [10000.0, 9300.0, 8600.0], "log10_chance_per_collision_if_the_way_in_is_free": {"rev-vdW-DF2": [0.0, 0.0, 0.0], "r²SCAN+rVV10": [0.0, 0.0, 0.0], "optB88-vdW": [0.0, 0.0, 0.0], "RPBE": [-8.1, -7.2, -6.6], "range": [8.1, 7.2, 6.6], "range_without_RPBE": [0.0, 0.0, 0.0]}}}, "in_rev-vdW-DF2": {"apart": {"Si2H6*": "H to 1 Rh", "H*": "H to 3 Rh", "SiH3SiH2*": "Si to 3 Rh (×2); H to 1 Rh (×3)"}, "along_the_path": {"before": {"eV_against_the_top_on_the_structures_mesh": 0.0, "parting_Si5–H7_Å": 1.55, "bonded": "H to 1 Rh"}, "top": {"eV_against_the_top_on_the_structures_mesh": 0.0, "parting_Si5–H7_Å": 1.57, "bonded": "H to 1 Rh"}, "after": {"eV_against_the_top_on_the_structures_mesh": -0.48, "parting_Si5–H7_Å": 2.36, "bonded": "Si to 1 Rh; H to 3 Rh"}}, "at_the_top": {"bonds_to_the_slab_Å": {"H7–Rh(s)": [1.75]}, "own_bonds_Å": {"Si1–H2": 1.49, "Si1–H3": 1.49, "Si1–H4": 1.49, "Si1–Si5": 2.35, "Si5–H6": 1.49, "Si5–H7": 1.57, "Si5–H8": 1.5}, "bader_charge_e": 0.11, "bader_charges_e": {"Si1": 2.07, "H2": -0.64, "H3": -0.64, "H4": -0.64, "Si5": 1.76, "H6": -0.63, "H7": -0.54, "H8": -0.63}, "work_function_eV": {"the_layer_alone": 5.21, "with_it": 4.9}, "wavenumbers_cm-1": "29i 54 67 110 112 150 324 385 416 476 522 614 719 833 901 905 912 960 1825 2133 2140 2155 2160 2184", "to_the_nearest_spectators_Å": ["H3–Cl(l) 3.20", "Si5–Cl(l) 3.39", "Si5–Cl(l) 3.44"], "structure_Å": "Si1 0.00 0.00 3.94; H2 0.81 0.99 4.71; H3 0.81 -0.55 2.81; H4 -0.41 -1.11 4.85; Si5 -1.94 1.08 3.15; H6 -3.19 0.27 3.22; H7 -1.74 1.67 1.71; H8 -2.16 2.37 3.87; Rh(s) -1.88 1.15 0.05; Cl(l) 3.51 -1.97 1.86; Cl(l) -1.91 -2.06 1.86; Cl(l) -4.66 2.75 1.86"}}, "notes": ["In RPBE the reactant lies above the free molecule at this structure, so barriers and rates from that state mean little there."], "doubts": ["The barrier to getting through the layer from the gas has no estimate here, and may be what limits this step.", "Some of these results are doubtful; see the notes after them."], "notes_on_the_results": {"doubts": ["On PET-MAD 53 of 56 starts of Si2H6* broke up, so it may split where it reaches the slab, as most of those starts put it in a ready hole in the layer. Its state is only the lowest that stayed whole.", "In rev-vdW-DF2 2 of 3 starts of SiH3SiH2* didn't stay as they were. The lowest of those became SiH2* + SiH* + 2 H*, 0.85 eV below the given state, which may be short-lived."]}, "run_times": ["a search for a fragment's layers with the learned potential PET-MAD (80 atoms): 1,320 s on 16 vCPUs (AMD EPYC).", "anneals by molecular dynamics, and relaxations with a learned potential, and not DFT (68 atoms): 90 s on one shared H100.", "relaxations with a learned potential, and not DFT (68 atoms): 1 s on one shared H100.", "rev-vdW-DF2 relaxation of a slab in our DFT code, 4 runs (68 atoms): 31 to 46 s each on 16 vCPUs (AMD EPYC).", "rev-vdW-DF2 single point on a slab in our DFT code, with a search for lower electronic states, 4 runs (68 to 76 atoms): 43 to 934 s each on 16 vCPUs (AMD EPYC, Intel Xeon).", "a search for a fragment's poses with the learned potential PET-MAD (72 atoms): 198 s on 16 vCPUs (AMD EPYC).", "a search for a fragment's poses among spectators with the learned potential PET-MAD (76 atoms): 465 s on 16 vCPUs (AMD EPYC).", "a search for a step's saddles with the learned potential PET-MAD (76 atoms): 1,359 s on 16 vCPUs (AMD EPYC).", "rev-vdW-DF2 search for a saddle and its ends in our DFT code, with the learned potential PET-MAD choosing the steps (76 atoms): 429 s on 16 vCPUs (AMD EPYC).", "r²SCAN+rVV10 single point on a slab in our DFT code, with a search for lower electronic states, 2 runs (68 to 76 atoms): 159 to 452 s each on 16 vCPUs (AMD EPYC, Intel Xeon).", "optB88-vdW single point on a slab in our DFT code, with a search for lower electronic states, 2 runs (68 to 76 atoms): 76 to 205 s each on 16 vCPUs (Intel Xeon).", "RPBE single point on a slab in our DFT code, with a search for lower electronic states, 2 runs (68 to 76 atoms): 51 to 114 s each on 16 vCPUs (AMD EPYC, Intel Xeon).", "rev-vdW-DF2 force constants of an adsorbate by finite differences in our DFT code, 2 runs (76 atoms): 312 to 591 s each on 16 vCPUs (AMD EPYC, Intel Xeon)."]}